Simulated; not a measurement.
{"formula": "Zn2NiMn3O8", "space_group": "C2/m", "property": "refractive index and optical absorption", "method": {"name": "r²SCAN+U by independent particles, moved to HSE06's gap, without excitons, local fields, phonons or spin–orbit coupling", "program": "dft", "known_error": "We have no test on magnets, and in our tests on 54 other crystals with direct gaps over 1.2 eV, it missed the refractive index measured below the gap by 3% on average."}, "notes": ["HSE06 can hold up moments and open a false gap in a compound that is really a metal, as many with one d electron or a mixed valence are.", "The onsets share the error of HSE06's gap. In our tests on 44 magnetic insulators of 3d metals, HSE06 missed the measured gap, mostly an edge of absorption, by 0.7 eV on average, and was usually too wide.", "Coordinates of k are in the reciprocal axes of the conventional cell.", "The remaining notes are on the crystal's structure and ground state.", "In our tests on oxides, the gap in r²SCAN with a U missed measured ones by 0.5 eV on average, and was about as often too wide as too narrow.", "r²SCAN+U can choose the wrong magnetic order, or give one to a crystal that really has none."], "caution": "Some of these results are doubtful; see the notes after them.", "values": {"refractive_index_at_long_wavelengths": 2.31, "electronic_permittivity": 5.33, "refractive_index_at_589_nm": 2.49, "refractive_index_at_589_nm_by_polarisation": {"at 21° from a": 2.46, "along b": 2.49, "at 56° from c": 2.53}, "birefringence_at_long_wavelengths": 0.08, "birefringence_at_589_nm": 0.067, "abbe_number": null, "onset_of_direct_absorption_at_1_per_μm_eV": 1.84, "onset_above_band_gap_eV": 0.45, "onset_of_direct_absorption_at_10_per_μm_eV": 2.43, "direct_absorption_at_589_nm_per_μm": 3.9, "efficiency_of_an_ideal_solar_cell_0.5_μm_thick_by_direct_absorption_percent": 18.1}, "structure": {"cell": {"a": 10.063, "b": 5.954, "c": 5.962, "beta": 124.95}, "sites": [["Zn", "4i", 0.3748, 0, 0.6017], ["Ni", "2a", 0, 0, 0], ["Mn", "2c", 0, 0, 0.5], ["Mn", "4e", 0.25, 0.25, 0], ["O", "4i", 0.2305, 0, 0.7182], ["O", "4i", 0.2453, 0, 0.1994], ["O", "8j", 0.0128, 0.2247, 0.7458]], "relaxed_in": "r²SCAN+U (U = 2.4 eV on Ni and 1.7 eV on Mn)", "starting_structure": "a guess, made by putting other elements into another crystal's structure, and relaxing or resizing it with learned potentials"}, "ground_state": {"method": "r²SCAN+U", "program": "dft", "energy_above_hull_meV_per_atom": 15, "magnetic_order": "ferrimagnetic"}, "notes_on_the_results": {"notes": ["Every transition is moved up by 1.12 eV, which makes the least direct gap 1.84 eV, as in HSE06. The band gap in HSE06 is 1.40 eV, and without phonons nothing is absorbed between the two.", "The transition across r²SCAN+U's least direct gap, at a point near k = (0.53, 0.39, −0.53), is weak: its Kane energy 2|p|²/m is 0.06 eV, as a mean over polarisations. No transition at that point up to 3.0 eV higher has a mean Kane energy of 1 eV.", "The polarisations' onsets lie close together: their spread, from where one reaches 1 per μm to where all do, is 0.01 eV.", "Up to 9 eV, the mean ε₂, smoothed by 0.1 eV, has peaks of 2.3 at 2.5 eV, 4.5 at 4.5 eV, 5.3 at 6.2 eV and 5.3 at 7.6 eV.", "Light of 589 nm lies above the direct gap, so the index there is the real part of a complex one, which we haven't tested and which can change fast with the wavelength. The mean index doesn't rise from 656 nm to 486, where it is 2.63 and 2.46, so it has no Abbe number.", "Sunlight (AM1.5G) offers 33.0 mA/cm² above the band gap of 1.40 eV, of which a film 500 nm thick on a mirror, with no reflection at its front, absorbs 18.1 by direct transitions. With only the radiative loss of a perfect absorber with that gap, a film's efficiency would be 18.1%. With so indirect a gap a real film also absorbs with a phonon's help, as silicon does, and could be far more efficient. That is as uncertain as the absorption near the edge.", "The shift exceeds the gap that it corrects, so the strength of the absorption near the edge is uncertain. Where that absorption is strong, the index is uncertain too, even at long wavelengths. In a magnet one shift for all transitions is crude, and those within an ion's own shell, which colour many such crystals, are missing."]}, "run_times": {"this_property": ["HSE06 single point with band energies (14 atoms, 48 k-points, bands at 4 k-points, spin-polarised): 36 s on 16 vCPUs (AMD EPYC).", "r²SCAN+U single point with independent-particle optics (14 atoms, 294 k-points, 128 bands, k·p interpolation between the k-points, spin-polarised): 64 s on 16 vCPUs (AMD EPYC).", "r²SCAN+U single point with independent-particle optics (14 atoms, 294 k-points, 1 k-point for the optics, 38 empty bands, spin-polarised): 52 s on 16 vCPUs (AMD EPYC).", "Together these used 41 vCPU-minutes."]}}